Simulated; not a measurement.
{"formula": "La2AuZn3", "space_group": "Fmmm", "property": "electric field gradients and quadrupole couplings", "method": {"name": "r²SCAN", "program": "dft", "known_error": "These runs use's own PAW data, which differ from the ground state's."}, "notes": ["The gradients are for atoms at rest. Vzz is the tensor's principal value of largest size. A coupling is the size of eQVzz/h, for the isotope's tabulated quadrupole moment Q (Stone, IAEA, INDC(NDS)-0833, 2021). A site's number counts its element's sites in the structure's order.", "Spin–orbit coupling is left out, which can move the gradients at and beside Au. In our tests it moved some heavy elements' by next to nothing, and Bi's in Bi₂Se₃ by over half."], "caution": "Some of these results are doubtful; see the notes after them.", "values": {"sites": {"La1": {"Vzz_1e21_V_per_m2": 4.35, "asymmetry": 0.44, "isotope": "139La", "quadrupole_coupling_size_MHz": 21.7, "highest_NQR_line_MHz": 4.55}, "La2": {"Vzz_1e21_V_per_m2": 3.84, "asymmetry": 0.08, "isotope": "139La", "quadrupole_coupling_size_MHz": 19.1, "highest_NQR_line_MHz": 4.09}, "Au": {"Vzz_1e21_V_per_m2": 41.1, "asymmetry": 0.12, "Vzz_axis": "along a", "isotope": "197Au", "quadrupole_coupling_size_MHz": 544, "highest_NQR_line_MHz": 273}, "Zn1": {"Vzz_1e21_V_per_m2": 10.9, "asymmetry": 0.04, "isotope": "67Zn", "quadrupole_coupling_size_MHz": 32.1, "highest_NQR_line_MHz": 9.62}, "Zn2": {"Vzz_1e21_V_per_m2": 8.5, "asymmetry": 0.18, "isotope": "67Zn", "quadrupole_coupling_size_MHz": 25.1, "highest_NQR_line_MHz": 7.47}}}, "structure": {"cell": {"a": 7.483, "b": 9.215, "c": 15.991}, "sites": [["La", "8f", 0.25, 0.25, 0.25], ["La", "8g", 0.2397, 0, 0], ["Au", "8i", 0, 0, 0.1685], ["Zn", "8i", 0, 0, 0.3373], ["Zn", "16m", 0, 0.2446, 0.4185]], "relaxed_in": "r²SCAN", "starting_structure": "a calculated one from the Alexandria database"}, "ground_state": {"method": "r²SCAN", "program": "dft", "energy_above_hull_meV_per_atom": 16, "magnetic_order": "none"}, "notes_on_the_results": {"notes": ["By Löwdin's projections in the DFT code, Au's d orbitals hold 9.62 electrons, and dxy + dx²−y² − (dxz + dyz)/2 − dz² is −0.02, with z along the axis of Vzz. These counts move charge from anions to cations, so they compare only between sites with like neighbours, and to about 0.03 electron. A positive imbalance makes Vzz more positive, but uneven p orbitals, which aren't counted, often outweigh it.", "The gradient at Au is less sure than the known error says. Those of linear gold(I) were 11 to 38% too small, and those of square-planar gold(III) up to 1.9 mm/s off, most of all where the measured one is near zero.", "At La1, La2, Zn1 and Zn2, a coarser mesh of k-points may change the gradient by up to a quarter, or by 0.04 × 10²¹ V/m² where it is small."]}, "run_times": {"this_property": ["r²SCAN single point with electric field gradients (12 atoms, 720 k-points): 2.2 min on 4 vCPUs (Intel Xeon).", "r²SCAN single point with electric field gradients on a coarser k-mesh as a check (12 atoms, 320 k-points): 48 s on 4 vCPUs (Intel Xeon).", "r²SCAN single point (12 atoms, 320 k-points): 18 s on 16 vCPUs (AMD EPYC).", "Together these used 17 vCPU-minutes."]}}